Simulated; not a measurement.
{"formula": "CdZnO2", "space_group": "P-4m2", "property": "band gap", "method": {"name": "HSE06, without phonons or spin–orbit coupling, but for the values that name the coupling", "program": "dft", "known_error": "In our tests on 31 oxides and halides of Zn, Cd, Ga, In, Ge, Sn or Sb, HSE06's gap was nearly always narrower than the measured one, by 0.55 eV on average."}, "caution": "The crystal's structure or ground state is in some doubt; see the notes after the results.", "structure": {"cell": {"a": 3.363, "c": 4.9}, "sites": [["Cd", "1a", 0, 0, 0], ["Zn", "1c", 0.5, 0.5, 0.5], ["O", "2g", 0, 0.5, 0.2851]], "relaxed_in": "r²SCAN", "starting_structure": "a calculated one from the Alexandria database"}, "values": {"band_gap_eV": 1.45, "gap_type": "direct", "valence_top_at": "Γ", "conduction_bottom_at": "Γ", "least_direct_gap_eV": 1.45, "band_gap_with_spin_orbit_eV": 1.43}, "ground_state": {"method": "r²SCAN", "program": "dft", "energy_above_hull_meV_per_atom": 74, "band_gap_eV": 0.37, "magnetic_order": "none"}, "notes_on_the_results": {"notes": ["The gap with spin–orbit coupling is HSE06's, less the 0.02 eV that the coupling takes from the gap in r²SCAN on this structure.", "The remaining notes are on the crystal's structure and ground state.", "Another structure of this formula, one from Alexandria in space group Pna2_1, lies 33 meV per atom below the crystal."]}, "run_times": {"this_property": ["HSE06 single point (4 atoms, 256 k-points): 6 s on 16 vCPUs (AMD EPYC).", "r²SCAN+SOC single point with band energies (4 atoms, 256 k-points, with a search for the band edges over many further k-points): 14 s on 4 vCPUs (AMD EPYC).", "Together these used 2.5 vCPU-minutes.", "Of these, the runs added for a study of the band edges with spin–orbit coupling (methods run: r²SCAN+SOC) used 56 vCPU-seconds.", "A calculation may also rest on runs that weren't added for it."]}}